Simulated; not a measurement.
{"formula": "Rb2BaPaSe4", "space_group": "P2/m", "property": "effective masses", "method": {"name": "r²SCAN+rVV10 without spin–orbit coupling or phonons, as the bare bands' conductivity masses, averaged over each edge's carriers at 300 K", "program": "The DFT code and BoltzTraP2 26.3.1"}, "notes": ["A carrier's mass is the harmonic mean over directions.", "The distance to the next band is the least at one k-point, among the states within 0.1 eV of the edge.", "The moments are held in their order, which a real crystal may have lost at 300 K. Another order, even of nearly the same energy, can halve or double a heavy mass.", "Values are capped at 50 mₑ. A heavier mass is only rough, and the interpolation's noise can make it far too light.", "In reality an actinide's 5f bands are much changed by spin–orbit coupling and by correlation, which are left out, so the figures for any edge that is made of them are only a rough guide.", "The remaining notes are on the crystal's structure and ground state.", "Few compounds of Pa have been made, so a missing competing phase is likelier than usual.", "A partly filled 5f shell has several states in r²SCAN, and a calculation can end in one that is up to 0.1 eV per atom above the lowest, with another gap and another ranking of the magnetic orders.", "r²SCAN puts the filled 5f levels of protactinium too high and the empty ones too low, so the real gap may be much wider than r²SCAN's.", "With spin–orbit coupling a gap in r²SCAN+rVV10 is usually too narrow, so it needn't be nearer the real one than the gap without.", "r²SCAN+rVV10 can choose the wrong magnetic order, or give one to a crystal that really has none."], "caution": "Some of these results are doubtful; see the notes after them.", "values": {"electron_mass_mₑ": 7.5, "electron_masses_by_direction_mₑ": {"along b": 2.9, "at 17° from the normal to the bc plane": 25, "at 17° from c": "over 50"}, "electron_density_of_states_mass_mₑ": 8.2, "effective_density_of_conduction_states_at_300_K_per_cm3": 5.8e+20, "distance_to_the_next_conduction_band_of_its_spin_eV": 0.03, "hole_mass_mₑ": "over 50", "hole_masses_by_direction_mₑ": {"along b": "over 50", "at 5° from the normal to the ab plane": "over 50", "at 5° from a": "over 50"}, "hole_density_of_states_mass_mₑ": 24, "effective_density_of_valence_states_at_300_K_per_cm3": 2.9e+21, "distance_to_the_next_valence_band_of_its_spin_eV": 1.37}, "structure": {"cell": {"a": 7.914, "b": 4.458, "c": 8.261, "beta": 108.06}, "sites": [["Rb", "1a", 0, 0, 0], ["Rb", "1e", 0.5, 0.5, 0], ["Ba", "1f", 0, 0.5, 0.5], ["Pa", "1g", 0.5, 0, 0.5], ["Se", "2m", 0.2733, 0, 0.7075], ["Se", "2n", 0.2922, 0.5, 0.2991]], "relaxed_in": "r²SCAN+rVV10", "starting_structure": "a calculated one from the Alexandria database"}, "ground_state": {"method": "r²SCAN+rVV10", "program": "dft", "energy_above_hull_meV_per_atom": 16, "magnetic_order": "antiferromagnetic", "kind_of_order_is_decided_in_this_method": false}, "notes_on_the_results": {"notes": ["Electrons: 2.87 mₑ along b, 24.9 at 17° from the normal to the bc plane and 83 at 17° from c, with a harmonic mean of 7.49. Their density-of-states mass, with all bands and valleys, is 8.16 mₑ. At the edge's own wavevector, the next band of its spin lies 0.28 eV higher. Among the states within 0.1 eV of the edge, that vertical distance falls to about 0.03 eV.", "Holes: 440 mₑ along b, 1500 at 5° from the normal to the ab plane and 2700 at 5° from a, with a harmonic mean of 910. Their density-of-states mass, with all bands and valleys, is 23.8 mₑ. At the edge's own wavevector, the next band of its spin lies 1.64 eV lower. Among the states within 0.1 eV of the edge, that vertical distance falls to about 1.37 eV.", "The gap of these bands, 0.90 eV, is well under HSE06's, 2.32, so their edges may be other states than the real ones, or have other shapes.", "The magnetic cell is twice as large as the crystal's primitive cell. That folds the bands, so the next band can be the same one, brought from another wavevector.", "The remaining notes are on the crystal's structure and ground state.", "The ground state's moments on protactinium are the spins alone, without the orbital moments that spin–orbit coupling brings. The real moments on protactinium, and their order, may be quite different, or they may vanish.", "The magnetic order is undecided, since the lowest states are too close to rank with confidence.", "The gap depends on the order: in r²SCAN+rVV10 and on the same k-points, another state, with a net moment of 1.0 μB per formula unit, has a gap that is 0.13 eV narrower."], "on_the_method": {"known_error": "We have no test on magnets or on bands as narrow as its electrons' and holes', whose masses depend strongly on the functional, and whose real carriers often hop as small polarons."}}, "run_times": {"this_property": ["r²SCAN+rVV10 single point with band energies, 5 runs (16 atoms, 72 k-points, spin-polarised): from 48 s (bands at 40 k-points) to 6.1 min (bands at 320 k-points) on 16 vCPUs, summing to 18 min.", "BoltzTraP2, band interpolation and Boltzmann transport (16 atoms, 14 bands, 379 irreducible k-points): 6 s on 4 vCPUs (AMD EPYC).", "Together these used 4.7 vCPU-hours."]}}